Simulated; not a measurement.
{"formula": "Li3Y2AcS6", "space_group": "C2/m", "property": "band gap", "method": {"name": "HSE06, without phonons or spin–orbit coupling, but for the values that name the coupling", "program": "dft", "known_error": "In our tests on 150 semiconductors to which it gave 1 to 4 eV, HSE06 missed the measured gap by 0.3 eV on average, and was up to about 1 eV too narrow in ionic ones."}, "notes": ["HSE06's band edges were sought on its k-mesh, at points where the ground state's bands lie at or near their edges, and where its own levels pointed to a narrower gap. So a place that symmetry doesn't fix is usually taken from those bands, and is only rough.", "The change that spin–orbit coupling makes to the gap is from HSE06 made self-consistent with it.", "Coordinates of k are in the reciprocal axes of the conventional cell."], "values": {"band_gap_eV": 3.06, "gap_type": "indirect", "valence_top_at": "Γ", "conduction_bottom_at": "zone-boundary point k = (0, 1, 0)", "least_direct_gap_eV": 3.54, "least_direct_gap_at": "near k = (0.02, 0.78, −0.04)", "band_gap_with_spin_orbit_eV": 3.06, "least_direct_gap_with_spin_orbit_eV": 3.54}, "structure": {"cell": {"a": 6.991, "b": 12.24, "c": 6.593, "beta": 109.28}, "sites": [["Li", "2a", 0, 0, 0], ["Li", "4g", 0, 0.3132, 0], ["Y", "4h", 0, 0.1655, 0.5], ["Ac", "2d", 0, 0.5, 0.5], ["S", "4i", 0.2226, 0, 0.7529], ["S", "8j", 0.2452, 0.1775, 0.2496]], "relaxed_in": "r²SCAN", "starting_structure": "a calculated one from the Alexandria database"}, "ground_state": {"method": "r²SCAN", "program": "dft", "energy_above_hull_meV_per_atom": 53, "band_gap_eV": 2.54, "band_gap_with_spin_orbit_eV": 2.54, "magnetic_order": "none"}, "run_times": {"this_property": ["HSE06 single point with band energies, 2 runs (12 atoms): 20 s (20 k-points, bands at 1 k-point) and 26 s (36 k-points, bands at 5 k-points) on 16 vCPUs (Intel Xeon).", "HSE06+SOC single point with band energies (12 atoms, 20 k-points, bands at 1 k-point): 5.2 min on 32 vCPUs (Intel Xeon).", "Together these used 3.0 vCPU-hours."]}}